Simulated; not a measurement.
{"formula": "Cd4Al6O12Te", "space_group": "I-43m", "property": "Raman spectrum", "method": {"name": "harmonic modes at Γ, from force constants, Born charges and Raman tensors by perturbation theory in r²SCAN, with Placzek's formula for a powder's areas at 532 nm and 300 K, off resonance", "program": "The DFT code, with our own scripts for the modes, their symmetries and their areas", "known_error": "In our tests on 40 insulators, half of 110 measured Raman lines were met within 1.4%, and nine in ten within 7%; the line of largest area was the one that is measured strongest in 8 of 10 crystals (whose spectra we took from memory), and no efficiency was set against a measured one."}, "notes": ["Strongest means of largest area. Widths aren't calculated, and a narrow line may stand taller.", "Only a few kinds of bond are examined in naming a mode's motion, so it may also stretch others.", "Stability away from Γ wasn't calculated.", "The values leave out spin–orbit coupling.", "The remaining notes are on the crystal's structure and ground state.", "The gap in r²SCAN is typically 20 to 30% too narrow, by our tests.", "With spin–orbit coupling a gap in r²SCAN is usually too narrow, so it needn't be nearer the real one than the gap without."], "caution": "Some of these results are doubtful; see the notes after them.", "structure": {"cell": {"a": 8.977}, "sites": [["Cd", "8c", 0.1799, 0.1799, 0.1799], ["Al", "12d", 0.25, 0.5, 0], ["O", "24g", 0.1436, 0.1436, 0.4207], ["Te", "2a", 0, 0, 0]], "relaxed_in": "r²SCAN", "starting_structure": "a calculated one from the Materials Project"}, "values": {"lines_allowed_by_symmetry": 18, "strongest_line_cm-1": 123, "strongest_line_percent_of_area": 27, "strongest_line_efficiency_1e-9_per_cm_per_sr": 43, "total_efficiency_1e-9_per_cm_per_sr": 160, "lines": [{"frequency_cm-1": 71, "symmetry": "T2", "area_percent_of_strongest": 13, "kinetic_energy_and_motion": "Cd 63%, Te 29%"}, {"frequency_cm-1": 115, "symmetry": "T2", "area_percent_of_strongest": 91, "kinetic_energy_and_motion": "O 58%, Cd 23%, Al 19%"}, {"frequency_cm-1": 116, "symmetry": "E", "area_percent_of_strongest": 44, "kinetic_energy_and_motion": "Cd 98%"}, {"frequency_cm-1": 123, "symmetry": "A1", "area_percent_of_strongest": 100, "kinetic_energy_and_motion": "Cd 96%"}, {"frequency_cm-1": 149, "symmetry": "T2", "area_percent_of_strongest": 22, "kinetic_energy_and_motion": "Te 57%, Cd 39%"}, {"frequency_cm-1": 198, "symmetry": "T2", "area_percent_of_strongest": 29, "kinetic_energy_and_motion": "O 73%, Cd 17%"}, {"frequency_cm-1": 250, "symmetry": "A1", "area_percent_of_strongest": 3, "kinetic_energy_and_motion": "O 97%"}, {"frequency_cm-1": 262, "symmetry": "E", "area_percent_of_strongest": 22, "kinetic_energy_and_motion": "O 86%"}, {"frequency_cm-1": 299, "symmetry": "T2", "area_percent_of_strongest": 12, "kinetic_energy_and_motion": "O 78%, Al 18%"}, {"frequency_cm-1": 414, "symmetry": "T2", "area_percent_of_strongest": "<1", "kinetic_energy_and_motion": "O 55%, Al 44%"}, {"frequency_cm-1": 426, "symmetry": "T2", "area_percent_of_strongest": 8, "kinetic_energy_and_motion": "O 56%, Al 41%"}, {"frequency_cm-1": 470, "symmetry": "E", "area_percent_of_strongest": "<1", "kinetic_energy_and_motion": "O 58%, Al 40%"}, {"frequency_cm-1": 547, "symmetry": "A1", "area_percent_of_strongest": 1, "kinetic_energy_and_motion": "O 99%"}, {"frequency_cm-1": 577, "symmetry": "E", "area_percent_of_strongest": "<1", "kinetic_energy_and_motion": "O 69%, Al 31%"}, {"frequency_cm-1": 658, "symmetry": "T2", "area_percent_of_strongest": "<1", "kinetic_energy_and_motion": "Al 64%, O 36%; stretches Al–O"}, {"frequency_cm-1": 695, "symmetry": "T2", "area_percent_of_strongest": 12, "kinetic_energy_and_motion": "Al 56%, O 44%; stretches Al–O"}, {"frequency_cm-1": 824, "symmetry": "T2", "area_percent_of_strongest": 4, "kinetic_energy_and_motion": "O 73%, Al 27%; stretches Al–O"}, {"frequency_cm-1": 855, "symmetry": "E", "area_percent_of_strongest": 3, "kinetic_energy_and_motion": "O 85%; stretches Al–O"}], "optical_modes_by_where_symmetry_allows_them": {"Raman": "3A1 + 5E", "Raman and infrared": "10T2", "neither Raman nor infrared": "2A2 + 7T1"}, "mean_electronic_permittivity": 3.29}, "ground_state": {"method": "r²SCAN", "program": "dft", "energy_above_hull_meV_per_atom": 0, "magnetic_order": "none"}, "notes_on_the_results": {"notes": ["The line at 115 cm⁻¹ is 91% as strong as the strongest, so a small error could make them change places.", "In the vibration at 123 cm⁻¹, with the largest move of an atom taken as 0.1 Å, the first-order changes of length include +0.02 Å for Cd–O (2.21 Å long) and −0.10 Å for Cd–Te (2.80 Å long).", "Polar modes are given at their transverse frequencies, with only the Raman area that is scattered within about 15 cm⁻¹ of those. Their longitudinal and oblique waves scatter at other frequencies, up to 889 cm⁻¹, and are left out of the lines, the total and the shares."]}, "run_times": {"this_property": ["r²SCAN DFPT Γ-point phonons, permittivity and Born charges with their ground state (23 atoms, 3×3×3 k-mesh, further k-points of its own for the field's response): 52 s on 16 vCPUs (AMD EPYC).", "r²SCAN DFPT Raman tensors and χ⁽²⁾ with their ground state (23 atoms, 2×2×2 k-mesh, 3×3×3 k-mesh for the density and further k-points of its own for the field's response): 80 s on 16 vCPUs (AMD EPYC).", "Together these used 35 vCPU-minutes."]}}